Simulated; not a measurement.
{"formula": "CaCrO4", "space_group": "Cmcm", "property": "large polarons", "method": {"name": "r²SCAN, by Fröhlich's model and Feynman's solution of it, from the band masses, the Born charges and the vibrations at Γ", "program": "dft", "known_error": "In our tests on six simple semiconductors and halides, the electrons' coupling lay within 20% of the value that follows from measurements in five (listed by Devreese, arXiv:cond-mat/0004497) and was half of it in CuCl (whose measured phonon we took from memory), and holes, edges of d or f bands and compounds of Pb, Bi or Po weren't tested."}, "notes": ["Masses are in electron masses, at the polar phonons' energy from each band edge, and α is the Fröhlich coupling. The model leaves out short-range forces, which can trap a carrier whatever its α.", "Here k is in the reciprocal vectors of the cell that is given.", "The remaining notes are on the crystal's structure and ground state.", "In a chromate or an alkali metal's vanadate, the gap in r²SCAN can be too wide, as four were by 15 to 23% in our tests."], "structure": {"cell": {"a": 5.674, "b": 8.735, "c": 7.357}, "sites": [["Ca", "4a", 0, 0, 0], ["Cr", "4c", 0, 0.3657, 0.25], ["O", "8f", 0, 0.2611, 0.0689], ["O", "8g", 0.2416, 0.474, 0.25]], "relaxed_in": "r²SCAN", "starting_structure": "a guess, made by putting other elements into another crystal's structure, and relaxing or resizing it with learned potentials"}, "values": {"electron_frohlich_coupling": 7.07, "electron_polaron_binding_meV": null, "electron_polaron_mass_m_e": null, "hole_frohlich_coupling": 6.51, "hole_polaron_binding_meV": null, "hole_polaron_mass_m_e": null, "mean_longitudinal_polar_phonon_meV": 47}, "ground_state": {"method": "r²SCAN", "program": "dft", "energy_above_hull_meV_per_atom": 41, "magnetic_order": "none"}, "notes_on_the_results": {"notes": ["ε∞ is 3.14 and ε₀ is 8.25, and 1/ε∞ − 1/ε₀, as a mean over directions, is 0.193. The longitudinal polar modes that screen most lie between 13 and 126 meV. One mean stands for them only roughly.", "Electrons, at Γ: the conductivity mass is 4.0, and α uses ⟨√m⟩² = 4.1. Summed over the polar modes, α is 7.07, and with a mean phonon of 47 meV the length √(ħ/2mω) is 4.4 Å. The polaron is bound by 389 meV, and its mass is 92. With the band's anisotropy, the coupling adds to the polaron's mass, to first order, as α = 9.23 would in a round band. By direction and band, the masses run from about 1.4 to 8.2 or more, so one mass stands for them only roughly. The polaron's binding and mass count as no value, since so strongly coupled a carrier may well trap itself and hop, which a large polaron's model doesn't describe. Another valley at a point near k = (0.23, 1, 0), 0.06 eV further from the gap, is left out.", "Holes, at a point near k = (0, 0, 0.35): the conductivity mass is 2.5, and α uses ⟨√m⟩² = 3.6, over 2 bands. Summed over the polar modes, α is 6.51, and with a mean phonon of 47 meV the length √(ħ/2mω) is 4.8 Å. The polaron is bound by 350 meV, and its mass is 66. With the band's anisotropy, the coupling adds to the polaron's mass, to first order, as α = 10.03 would in a round band. The bands' mixing, which is left out, would make the polaron heavier. By direction and band, the masses run from about 0.99 to 50 or more, so one mass stands for them only roughly. The polaron's binding and mass count as no value, since so strongly coupled a carrier may well trap itself and hop, which a large polaron's model doesn't describe.", "Each band within 0.12 eV of an edge is calculated out to 0.4 Å⁻¹ from it, and interpolated smoothly between the calculated directions. The conductivity mass is from the carriers' mean squared speed in those bands, by Boltzmann's weights. Their kT is set to two fifths of the phonons' energy, so that a parabolic band's current would be carried at that energy.", "For the coupling and the range of masses, a band is taken as a parabola in each direction, which understates α and the polaron's mass where it flattens further out. Where it doesn't reach the phonons' energy, the parabola is fitted where it comes nearest to that, and is rough. In the coupling, a split-off band counts by its Boltzmann factor at 300 K, or is left out if it's over 0.04 eV away and flat in some direction. A polaron's mass is the conductivity mass times the factor that Feynman's whole solution gives for the ellipsoid that best fits its band.", "The remaining notes are on the crystal's structure and ground state.", "The crystal lies 41 meV per atom above another structure of this formula, a measured one (COD 1010939) in space group I4_1/amd."]}, "run_times": {"this_property": ["r²SCAN DFPT Γ-point phonons, permittivity and Born charges with their ground state (12 atoms, 48 k-points, further k-points of its own for the field's response): 22 s on 16 vCPUs (Intel Xeon).", "r²SCAN single point with band energies, 6 runs (12 atoms, 48 k-points): from 5 s (bands at 1 k-point) to 15 s (bands at 56 k-points) on 4 vCPUs (Intel Xeon), summing to 48 s.", "r²SCAN single point with band energies (12 atoms, 48 k-points, bands at 106 k-points): 10 s on 16 vCPUs (Intel Xeon).", "Together these used 12 vCPU-minutes."]}}